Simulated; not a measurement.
{"formula": "BaCa2MgSi2O8", "space_group": "P-3", "property": "point defect", "of": {"defect": "N on O's site", "site": ["O", "6g", 0.1163, 0.3544, 0.6752]}, "method": {"name": "r²SCAN supercell at one k-point, searched from several starting structures in PBEsol, relaxed in VASP, given its energies by single points in our DFT code, corrected for its size, and set against HSE06's band edges", "program": "VASP 6.6.1 for the supercells' structures, with our DFT code for their energies, our DFT code for the band edges and the permittivity, and pydefect 0.10.1 for the correction", "known_error": "Twenty-four acceptors' levels were 0.26 eV from measured ones on average, and mostly too deep; formation energies were 0.5 eV off for Schottky and Frenkel pairs, nearly all in halides, and a like calculation of neutral oxygen vacancies was 0.8 eV off. All those tests but the oxygen vacancies' had VASP's energies for the supercells, and not our DFT code's. The cells weren't relaxed again in our DFT code, which would usually change the energies only slightly. A capture's relaxation and emission peak are more sensitive to that."}, "notes": ["Charges from +1 to −1 were calculated, in a supercell of 112 atoms whose images lie 10.9 Å apart. There, at one mean-value k-point, away from Γ, VASP relaxed twelve defect structures with PBEsol, and then, with r²SCAN, the best at each charge that the defect held. A relaxation stops, often at its first step in the second functional, once it is predicted to gain under 4 meV more in the first or 8 meV in the second, and that gain is counted. One that runs out of steps may have up to 50 meV left. The size correction (after Kumagai and Oba) uses a static permittivity of 10.2 to 13.8 by axis. Of two sites it is on the one that is lowest at a charge of −1, by 0.33 eV in PBEsol. Its other charges were started only there, and on another site its levels may differ.", "Each charge's spin was chosen at a k-point that splits degenerate levels, and in PBEsol unless another came close there, so a higher one may be the true one. Only the nearest neighbours are listed, so longer bonds may be left out. HSE06 often makes so wide a gap too narrow, by a few tenths of an eV or, in the widest, by over 2 eV, so levels may lie further from one edge or both than is given, and one just inside the true gap may be missed. The edges' error also passes into the formation energies of charged states, and of those with a shallow or localised carrier.", "The remaining notes are on the crystal's structure and ground state.", "The gap in r²SCAN is typically 20 to 30% too narrow, by our tests."], "caution": "The crystal's structure or ground state is in some doubt; see the notes after the results.", "values": {"host_band_gap_eV": 6.93, "stable_charges": [1, 0, -1], "transition_levels": [{"charges": "+1/0", "above_valence_band_eV": 1.34, "below_conduction_band_eV": 5.59}, {"charges": "0/-1", "above_valence_band_eV": 2.56, "below_conduction_band_eV": 4.38}], "formation_energy_with_fermi_level_at_valence_band_top_eV": {"+1": null, "0": 2.38, "-1": 4.94}, "formation_energy_with_fermi_level_in_mid_gap_eV": 1.48, "growth_for_these_energies": {"favours_the_defect": "most", "chemical_potentials_from_elements_at_0_K_eV": {"N": -1.03, "O": -4.2}, "in_equilibrium_with": ["N₂ gas at 1000 K and 1 bar", "solid Ca₂SiO₄ from the Materials Project", "solid Ba₃CaSi₂O₈ from Alexandria", "solid MgO from the Materials Project", "solid CaSi₂O₂N₂ from the Materials Project"]}, "unpaired_electrons": {"+1": null, "0": 1, "-1": 0}, "capture_of_a_carrier": {"charge_before": 0, "captures": "electron", "zero_phonon_line_eV": 4.38, "relaxation_energy_eV": 1.28, "mean_phonon_energy_meV": 73, "huang_rhys_factor": null, "classical_barrier_to_nonradiative_capture_eV": null, "emission_peak_if_radiative_eV": 3.09, "emission_width_at_300_K_eV": 0.76}}, "structure": {"cell": {"a": 5.425, "c": 6.8}, "sites": [["Ba", "1a", 0, 0, 0], ["Ca", "2d", "1/3", "2/3", 0.3407], ["Mg", "1b", 0, 0, 0.5], ["Si", "2d", "1/3", "2/3", 0.7727], ["O", "2d", "1/3", "2/3", 0.0085], ["O", "6g", 0.1163, 0.3544, 0.6752]], "relaxed_in": "r²SCAN", "starting_structure": "a measured one from the Crystallography Open Database"}, "ground_state": {"method": "r²SCAN", "program": "our DFT code", "energy_above_hull_meV_per_atom": 0, "magnetic_order": "none"}, "notes_on_the_results": {"notes": ["Aligned by the mean electrostatic potential, HSE06's valence-band top lies 0.79 eV below r²SCAN's, and its conduction-band bottom 0.15 eV above r²SCAN's, whose gap is 5.99 eV with the supercell's settings. Unless it is said below, a deep level stays put while those edges move, so its depth changes by that edge's shift.", "The formation energies and levels are from single points in our DFT code with r²SCAN, at the same k-point, on the structures that VASP relaxed: the perfect cell's and the defect's at charges of +1, 0 and −1. The elements' energies are our DFT code's too, as the chemical potentials are. The structures, the spins, the orbitals that decide which states count and the relaxation that follows a capture are VASP's. So are r²SCAN's own gap and band edges above.", "At a charge of −1, it has 1 Si at 1.66 Å, 1 Mg at 2.03 Å and 1 Ca at 2.41 Å, where O had 1 Si at 1.64 Å, 1 Mg at 2.07 Å and 1 Ca at 2.39 Å. At a charge of 0, with one unpaired electron and 74% of the atoms' spin on one N, it has 1 Si at 1.72 Å, 1 Mg at 2.10 Å and 1 Ca at 2.53 Å, where O had 1 Si at 1.64 Å, 1 Mg at 2.07 Å and 1 Ca at 2.39 Å. At a charge of +1, with two unpaired electrons and 69% of the atoms' spin on one N, it has 1 Si at 1.77 Å, 1 Mg at 2.19 Å and 1 Ca at 2.64 Å, where O had 1 Si at 1.64 Å, 1 Mg at 2.07 Å and 1 Ca at 2.39 Å.", "At a charge of 0 the defect can capture an electron from the conduction-band bottom, which frees 4.38 eV. The atoms then move, by 2.7 amu^½ Å in mass-weighted distance, and give 1.28 eV to phonons, so the emission peaks at 3.09 eV. Of that relaxation, 0.41 eV is the correction for the cell's size, mostly for the ions' polarisation beyond it. The motion and its forces are only those within the cell. By the forces that set off that motion, the phonons' mean energy is 73 meV. That makes the band 0.72 eV wide at half its height in the cold, and 0.76 eV at 300 K. The classical barrier to capture and the Huang–Rhys factor are too sensitive to the small forces that were left on the initial structure to be given. Any error in HSE06's gap passes into these energies. Stiff modes rule the phonons' mean energy, so a Huang–Rhys factor made from it would be a lower bound. In our tests in GaN, this method's emission peaks were 0.15 to 0.9 eV too low.", "N₂ and O₂ are taken as no richer than at 1000 K and 1 bar, and all else is at 0 K. With the Fermi level less than 1.99 eV below the conduction-band bottom its energy is below zero, so it would form until it had pushed the Fermi level back.", "With two or more holes, this defect may have a lower structure than the search found, since the atoms around it can then bond or move in more ways than were tried. So the values that this is likeliest to change aren't given, and the others are for the structures that were found.", "The remaining notes are on the crystal's structure and ground state.", "Learned potentials relaxed some other structures of this formula and put them higher, and DFT didn't calculate them, so one may still be lower."]}, "run_times": {"this_property": ["Our DFT code, r²SCAN single point, 5 runs: from 8 s (14 atoms, 72 k-points) to 1.7 min (112 atoms, 1 k-point, spin-polarised) on 4 vCPUs, summing to 5.0 min.", "Our DFT code, HSE06 single point with band energies (14 atoms, 36 k-points, bands at 1 k-point): 34 s on 16 vCPUs (AMD EPYC).", "Our DFT code, r²SCAN single point with band energies (14 atoms, 135 k-points, bands at 4 k-points): 8 s on 4 vCPUs (AMD EPYC).", "Our DFT code, r²SCAN DFPT Γ-point phonons, permittivity and Born charges with their ground state (14 atoms, 72 k-points, further k-points of its own for the field's response): 18 s on 16 vCPUs (AMD EPYC).", "pydefect, finite-size charge corrections, 13 runs: 2 to 3 s each on 4 vCPUs (AMD EPYC), summing to 29 s.", "Its runs, timed or not, include those on the perfect crystal, and any on an element, but not those behind its hull of competing phases."]}}